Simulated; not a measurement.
{"formula": "EuAl2Cl8", "space_group": "P2/c", "property": "lattice thermal conductivity", "of": {"temperature_K": 600}, "method": {"name": "the phonons' Boltzmann equation with three-phonon, four-phonon and isotope scattering but none by spins, and wave-like tunnelling between branches, on forces from r²SCAN+rVV10", "program": "The DFT code, phono3py 4.13 and FourPhonon 1.3, with our own scripts for the force constants", "known_error": "In our tests near 300 K, some in PBEsol, crystals that were too anharmonic for this method or had imaginary modes came out at 0.3 to 4 times the measured value."}, "notes": ["The crystal is taken as perfectly ordered, and any mixing of its elements on one kind of site, as in a solid solution, would usually lower the conductivity, and greatly if their masses differ widely.", "The forces are those of the ferromagnetic state that was calculated, at 0 K. Heat that the spins carry is left out, and so is their scattering of phonons. That scattering would lower the lattice's part, above all where the spins are disordered. In our test at 300 K, MnF₂, MnO and MnTe, and NiO and Fe₂O₃ with a U, came out at 0.7 to 1.4 times their measured conductivities, but Cr₂O₃ at 3.4 times.", "An element's sites are numbered in the order in which the structure lists them.", "Wavevectors q are in the reciprocal axes of the conventional cell.", "The remaining notes are on the crystal's structure and ground state.", "r²SCAN can make the volume of a compound of divalent Eu 5% too small.", "r²SCAN puts europium's filled 4f states too high, so the real gap may be much wider than r²SCAN's.", "r²SCAN+rVV10 can choose the wrong magnetic order, or give one to a crystal that really has none."], "caution": "Some of these results are doubtful; see the notes after them.", "values": {"conductivity_W_per_m_K": null}, "structure": {"cell": {"a": 6.687, "b": 6.927, "c": 12.783, "beta": 92.29}, "sites": [["Eu", "2e", 0, 0.1696, 0.25], ["Al", "4g", 0.1807, 0.2559, 0.9137], ["Cl", "4g", 0.1242, 0.1697, 0.6185], ["Cl", "4g", 0.2645, 0.4924, 0.3278], ["Cl", "4g", 0.2329, 0.327, 0.076], ["Cl", "4g", 0.351, 0.0086, 0.8676]], "relaxed_in": "r²SCAN+rVV10", "starting_structure": "a calculated one from the Materials Project"}, "ground_state": {"method": "r²SCAN+rVV10", "program": "dft", "energy_above_hull_meV_per_atom": 0, "magnetic_order": "ferromagnetic", "kind_of_order_is_decided_in_this_method": false}, "notes_on_the_results": {"notes": ["The conductivity isn't settled, since at 600 K the calculated widths of its phonons are on average 11.1% of their frequencies, and we trust this perturbation theory only up to 8%. Without four-phonon scattering, whose calculated rates are unsure once they are so high, the mean width would be 6.8%. The fitted force constants give no imaginary phonon.", "Much of the heat would pass by tunnelling between modes, which this method overestimates in a crystal of weakly bound layers, chains or molecules. The solution itself came to 0.41 W/(m K), as a mean over directions. That and the figures below may be far off, and count as no values. In our tests, crystals that were too anharmonic mostly came out at 0.4 to 0.9 times their measured conductivities, but CuI at 4 times. The force constants were fitted to the forces in 70 randomly displaced supercells, with Born charges found by perturbation theory with PBEsol+U, on the crystal as relaxed in that, with a U of 8.8 eV on Eu.", "By direction, the solution came to 0.25 W/(m K) along a, 0.52 along b and 0.45 along c. The lowest isn't settled, since much of it is tunnelling between modes, which this method overestimates across weakly bound layers or chains.", "The heat capacity is 1.50 MJ/(m³ K). In displacements as large as classical thermal motion's, the cubic forces are 28% of the harmonic ones. The strongest bonds set that figure, which says little of a loosely held atom. Over all the modes, most of which carry little heat, the phonons' widths are on average 11.1% of their frequencies, and would be 6.8% without four-phonon scattering. Four-phonon collisions make 30% of the scattering of those that carry the heat.", "Half of the heat is carried by phonons below 27 cm⁻¹, and nine tenths below 89, in a spectrum that reaches 542 and whose widest gap runs from 215 to 346. Half is carried by free paths of over 4.5 nm, in modes that hold 0.74% of the heat capacity. Half is carried by phonons that are faster than 1.6 km/s, and half by those that live longer than 2.5 ps. These medians follow whichever modes still carry the heat, so more scattering can raise them.", "By frequency, in steps of 25 cm⁻¹ from zero, the shares of the heat are 43, 38, 6, 4, 1, 1, 1, 0 and 0%, with 5% above 225. By branch, counted from the lowest at each wavevector, the first 6 carry 26, 26, 21, 5, 5 and 3%, and the other 60 together 16%.", "These are the 8 modes with the largest shares of the heat on this mesh of 315 wavevectors, each with its number of equivalent wavevectors, its frequency, speed and lifetime, and their joint share: branch 3 at q = (0, 1/7, 0), ×2, 27 cm⁻¹, 3.8 km/s, 5.0 ps, 3.6%; branch 3 at q = (1/9, 1/7, 0), ×4, 28 cm⁻¹, 3.5 km/s, 3.1 ps, 3.0%; branch 2 at q = (1/9, 0, 0), ×2, 7 cm⁻¹, 1.8 km/s, 20 ps, 2.7%; branch 3 at q = (0, 0, 1/5), ×2, 18 cm⁻¹, 3.3 km/s, 5.6 ps, 2.2%; branch 1 at q = (0, 0, 1/5), ×2, 7 cm⁻¹, 1.7 km/s, 21 ps, 2.0%; branch 3 at q = (1/9, 0, 0), ×2, 14 cm⁻¹, 2.5 km/s, 8.3 ps, 2.0%; branch 2 at q = (0, 1/7, 0), ×2, 13 cm⁻¹, 1.9 km/s, 10 ps, 1.9%; branch 2 at q = (0, 0, 1/5), ×2, 9 cm⁻¹, 1.8 km/s, 16 ps, 1.9%. The modes nearest Γ also stand for the longer waves that the mesh misses, so their shares, and those of the lowest frequencies, depend on the mesh. The four-phonon rates are sampled at random, so the lifetime and share of a mode that is scattered mostly that way can be far off.", "It would be 28% higher without four-phonon scattering, the same with one isotope of each element, and the same by relaxation times, which treat every collision as resisting the flow. Tunnelling between modes gives 52% of it, or 0.21 W/(m K), which is left out of the shares of the heat above. Our own correction for the longest sound waves, which phono3py's mesh samples poorly, gives 7% of the conductivity. In grains of 100 nm, whose walls scatter every phonon, it is 0.39 W/(m K), or 95% as much. That includes 0.21 W/(m K) of tunnelling, which was calculated again with the walls' scattering added to the modes' widths. Of the heat in those grains, tunnelling aside, half is carried below 28 cm⁻¹ and nine tenths below 95, and the lowest three branches carry 69%. Tunnelling isn't calculated again for the mean values without four-phonon scattering and with one isotope of each element, but is held at 0.21 W/(m K).", "By the fitted force constants, the lowest optical mode at Γ is 34 cm⁻¹, moving the atoms mostly along a, with 55% of its kinetic energy on Eu and 43% on Cl (14% on Cl2 and 11% on Cl4); and the lowest mode of the waves that double the cell, at q = (1/2, 0, 0), is 18 cm⁻¹, moving the atoms mostly along b, with 54% of its kinetic energy on Cl (14% on Cl2 and 14% on Cl4), 36% on Eu and 10% on Al. Under 40 cm⁻¹ the fit can be off by tens of cm⁻¹, and can hide a weak instability. A mode can be low because its atoms are heavy, so these shares needn't show which atom is held most loosely.", "At 600 K its phonons are strongly damped. Heat then also shifts their frequencies, which is left out, and can change the value by a third or more.", "A separate calculation of its harmonic spectrum, by frozen waves, found no imaginary mode at its own wavevectors.", "The remaining notes are on the crystal's structure and ground state.", "The magnetic order is undecided, since the lowest states are too close to rank with confidence.", "The gap depends on the order: in r²SCAN+rVV10 and on the same k-points, another state, with opposed spins and no net moment, has a gap that is 0.10 eV wider."]}, "run_times": {"this_property": ["Drawing of randomly displaced supercells: 2 s on 4 vCPUs (AMD EPYC).", "r²SCAN+rVV10 single point, 74 runs (spin-polarised): from 30 s (66 atoms, 6 k-points) to 2.3 min (110 atoms, 2×2×2 k-mesh) on 16 vCPUs (AMD EPYC), summing to 80 min.", "PBEsol+U single point (22 atoms, 18 k-points, spin-polarised): 22 s on 4 vCPUs (AMD EPYC).", "PBEsol+U relaxation, 3 runs (22 atoms, spin-polarised): from 12 s (18 k-points, 2 steps) to 30 s (18 k-points, 10 steps) on 16 vCPUs (AMD EPYC), summing to 71 s.", "PBEsol+U single point with band energies, 2 runs (22 atoms, 60 k-points, spin-polarised): 29 s (bands at 36 k-points) and 38 s (bands at 66 k-points) on 16 vCPUs (AMD EPYC).", "PBEsol+U DFPT permittivity and Born charges with their ground state (22 atoms, 18 k-points, further k-points of its own for the field's response, spin-polarised): 61 s on 16 vCPUs (AMD EPYC).", "phono3py and FourPhonon, phonon Boltzmann transport with three-phonon scattering and randomly sampled four-phonon processes, after a fit of force constants to given forces (22 atoms, 315 three-phonon q-points): 6.9 min on 16 vCPUs (AMD EPYC).", "Together these used 24 vCPU-hours."]}}